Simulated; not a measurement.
{"formula": "TmPt2Si2", "space_group": "I4/mmm", "property": "surface energy and work function", "of": {"face": "(1 0 1)", "terminations": ["Pt, with Si at 0.51 Å beneath it as cut", "Tm, with Pt at 0.95 Å beneath it as cut"]}, "method": {"name": "r²SCAN on a slab", "program": "our DFT code", "known_error": "In our r²SCAN tests, work functions were 0.2 eV too low on average and up to 0.7 (37 faces of 16 crystals), and five elements' mean surface energies within 21% of measurement; compounds' are untested."}, "notes": ["The surface stress is rough: in our test on one face of a metal, it went from 0.8 to 1.9 N/m with the mesh and the thickness.", "The cut breaks 18.2 Tm–Pt (3.20 Å), 18.2 Tm–Si (3.15 Å), 9.1 Pt–Pt (2.93 Å) and 9.1 Pt–Si (2.44 Å) bonds per nm², for the two new faces together.", "The slab's two sides differ, so its energy and stress are their means, and any pair of numbers is in the order of the terminations.", "The slab is bare and stoichiometric. A learned potential (PET-OMat) chose its cut and starting positions, from which r²SCAN relaxed it, with its middle held. A reconstruction may have been missed, and no other thickness was tried.", "The values leave out spin–orbit coupling.", "The remaining notes are on the crystal's structure and ground state.", "A real form can lie above another if it is made at high pressure or temperature. DFT can also misrank two forms, as r²SCAN puts rutile above anatase, and hcp Co above bcc.", "Tm is calculated as trivalent, with its 4f electrons held in the core, so their moment and levels are left out. Its PAW file is pslibrary's, regenerated with an added f projector that was set by agreement with VASP.", "The ground state's values with spin–orbit coupling are our DFT code's without it, plus the changes that VASP finds in r²SCAN, since our DFT code can't add it with our PAW files that hold 4f electrons in the core."], "caution": "The crystal's structure or ground state is in some doubt; see the notes after the results.", "values": {"mean_surface_energy_J_per_m2": 1.42, "work_function_eV": [5.03, 2.74], "mean_tensile_surface_stress_averaged_over_directions_N_per_m": 1.2, "outer_atoms_move_out_from_slab_middle_A": [{"Pt": -0.36}, {"Tm": -0.37}]}, "structure": {"cell": {"a": 4.147, "c": 9.767}, "sites": [["Tm", "2a", 0, 0, 0], ["Pt", "4d", 0, 0.5, 0.25], ["Si", "4e", 0, 0, 0.3825]], "relaxed_in": "r²SCAN", "starting_structure": "a measured one from the Crystallography Open Database", "slab": {"atoms": 20, "thickness_A": 15.3, "surface_cell": {"a": 4.15, "b": 5.7, "gamma": 111.3}}}, "ground_state": {"method": "r²SCAN", "program": "our DFT code", "energy_above_hull_meV_per_atom": 65, "magnetic_order_without_4f_moments": "none"}, "notes_on_the_results": {"notes": ["Another cut of this face gives 1.41 J/m².", "The remaining notes are on the crystal's structure and ground state.", "The crystal lies 65 meV per atom above another structure of this formula, one built by analogy with a form of ErPt₂Si₂, in space group P4/nmm."]}, "run_times": {"this_property": ["The learned potential PET-OMat, first guess at the structure, which DFT may not use (5 atoms): 8 s on 4 vCPUs (Intel Xeon).", "The learned potential PET-OMat, screening and relaxations of candidate slabs, 3 runs (at most 112 atoms): from 38 s (1 face) to 2.7 min (12 faces) on 16 vCPUs (AMD EPYC), summing to 4.0 min.", "Our DFT code, r²SCAN relaxation in a fixed cell, 5 runs (cell with vacuum): from 19 s (15 atoms, 81 k-points, 4 steps) to 2.2 min (40 atoms, 36 k-points, 7 steps) on 16 vCPUs (Intel Xeon), summing to 6.2 min.", "Our DFT code, r²SCAN single point, 6 runs: from 22 s (10 atoms, 1,428 k-points) to 1.9 min (30 atoms, 98 k-points, cell with vacuum) on 16 vCPUs (Intel Xeon), summing to 7.0 min.", "Our DFT code, r²SCAN single point, 4 runs: from 16 s (5 atoms, 14×14×14 k-mesh) to 73 s (5 atoms, 2,548 k-points) on 4 vCPUs (Intel Xeon), summing to 3.2 min.", "Together these used 4.8 vCPU-hours.", "These runs were for 5 cuts of its faces together."]}}